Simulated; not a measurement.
{"formula": "BaIrSn", "space_group": "C2/m", "property": "Mössbauer parameters", "of": {"nucleus": "119Sn"}, "method": {"name": "r²SCAN", "program": "dft", "known_error": "In our tests its isomer shifts missed 27 measured ones by 0.12 mm/s on average, and its splittings were typically a quarter off, and too large for tin(II)."}, "notes": ["The parameters are for atoms at rest. Velocities are for the γ ray of 23.87 keV. The splitting has the sign of eQVzz, for the excited level's tabulated quadrupole moment Q of −132 mb (Stone, IAEA, INDC(NDS)-0833, 2021).", "The isomer shift is against CaSnO₃ or SnO₂, from the density at the nucleus by a straight line that is fitted to the measured shifts of 27 sites. How well it ranks similar crystals hasn't been tested.", "Spin–orbit coupling is left out, which can move the gradients at and beside Ir and Sn. In our tests it moved some heavy elements' by next to nothing, and Bi's in Bi₂Se₃ by over half."], "structure": {"cell": {"a": 12.677, "b": 4.599, "c": 6.009, "beta": 99.96}, "sites": [["Ba", "4i", 0.12, 0, 0.3349], ["Ir", "4i", 0.207, 0, 0.9008], ["Sn", "4i", 0.4011, 0, 0.1626]], "relaxed_in": "r²SCAN", "starting_structure": "a calculated one from the Alexandria database"}, "values": {"sites": {"Sn": {"isomer_shift_mm_per_s": 1.88, "quadrupole_splitting_mm_per_s": -1.61, "Vzz_1e21_V_per_m2": 18.0, "asymmetry": 0.69, "Vzz_axis": "at 82° to its shortest bond (to Ir)"}}}, "ground_state": {"method": "r²SCAN", "program": "dft", "energy_above_hull_meV_per_atom": 21, "magnetic_order": "none"}, "notes_on_the_results": {"notes": ["By Löwdin's projections, Sn's valence shell holds 1.41 s and 2.82 p electrons, of which the p orbital along the axis of Vzz holds 0.87 electrons, and the two across it 0.97 each on average. These counts move charge from anions to cations, so they compare only between sites with like neighbours, and to about 0.03 electron. In our tests an imbalance of under 0.2 electron followed the gradient poorly. In a few test crystals an s electron was worth about +3.6 mm/s of shift, and a p electron −0.4."]}, "run_times": {"this_property": ["r²SCAN single point with electric field gradients, 2 runs (6 atoms): 16 s (1,200 k-points) and 21 s (2,520 k-points) on 16 vCPUs (AMD EPYC).", "r²SCAN single point (6 atoms, 576 k-points): 35 s on 4 vCPUs (AMD EPYC).", "Together these used 12 vCPU-minutes."]}}